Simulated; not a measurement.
{"formula": "Ti8IrAl2", "space_group": "Immm", "property": "Mössbauer parameters", "of": {"nucleus": "193Ir"}, "method": {"name": "r²SCAN", "program": "dft", "known_error": "These runs use the DFT code's usual PAW data, as the ground state did."}, "notes": ["The hyperfine field rests on the calculated magnetic order, leaves out its orbital and dipolar parts, which can be as large, and isn't given as a value. It has hardly been tested at this nucleus, and may be several times off.", "Spin–orbit coupling is left out, which can move the gradients at and beside Ir. In our tests it moved some heavy elements' by next to nothing, and Bi's in Bi₂Se₃ by over half.", "The gradients are those of the magnetic state, whose order, uneven filling of the orbitals or slight distortion can give a site a gradient or an asymmetry that the structure's symmetry forbids.", "The remaining notes are on the crystal's structure and ground state.", "r²SCAN can give a metal moments that are too large, or that the real one lacks, and can choose the wrong order."], "values": {"sites": {"Ir": {"isomer_shift_mm_per_s": 2.67, "quadrupole_splitting_mm_per_s": 4.38, "Vzz_1e21_V_per_m2": 27.8, "asymmetry": 0.34, "Vzz_axis": "along c", "contact_hyperfine_field_T": null}}}, "structure": {"cell": {"a": 4.516, "b": 6.167, "c": 13.308}, "sites": [["Ti", "4g", 0, 0.2691, 0], ["Ti", "4i", 0, 0, 0.1737], ["Ti", "8l", 0, 0.2306, 0.3614], ["Ir", "2b", 0, 0.5, 0.5], ["Al", "4j", 0.5, 0, 0.3121]], "relaxed_in": "r²SCAN", "starting_structure": "a calculated one from the Alexandria database"}, "ground_state": {"method": "r²SCAN", "program": "dft", "energy_above_hull_meV_per_atom": 77, "magnetic_order": "antiferromagnetic"}, "notes_on_the_results": {"notes": ["The parameters are for atoms at rest. Velocities are for the γ ray of 73 keV. The splitting has the sign of eQVzz, for the ground level's tabulated quadrupole moment Q of +751 mb (Stone, IAEA, INDC(NDS)-0833, 2021).", "At Ir the calculation gives a contact hyperfine field of size 17.2 T.", "By Löwdin's projections in the DFT code, Ir's d orbitals hold 7.92 electrons, and dxy + dx²−y² − (dxz + dyz)/2 − dz² is +0.04, with z along the axis of Vzz. These counts move charge from anions to cations, so they compare only between sites with like neighbours, and to about 0.03 electron. A positive imbalance makes Vzz more positive, but uneven p orbitals, which aren't counted, often outweigh it.", "The isomer shift is against Ir metal, from the density at the nucleus by a straight line that is fitted to the measured shifts of 7 sites. So few sites make the known error itself unsure, and five of them are complex ions, which we calculated in salts of our own choice."]}, "run_times": {"this_property": ["r²SCAN single point with electric field gradients (22 atoms, 528 k-points, spin-polarised): 3.9 min on 16 vCPUs (Intel Xeon).", "r²SCAN single point with electric field gradients on a coarser k-mesh as a check (22 atoms, 252 k-points, spin-polarised): 2.2 min on 16 vCPUs (Intel Xeon).", "r²SCAN single point (22 atoms, 240 k-points, spin-polarised): 3.1 min on 16 vCPUs (Intel Xeon).", "Together these used 2.4 vCPU-hours."]}}